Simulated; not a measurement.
{"material": "amorphous As₃₁Si₁₁Se₃₁S₂₇", "nominal_atomic_percent": {"As": 31.0, "S": 27.0, "Se": 31.0, "Si": 11.0}, "how_its_cells_were_made": "A learned potential (a NEP) cooled 6 melts of about 100 atoms (starting temperature 1200 K) at 0.7 K/ps, under 0.3 GPa, and another, PET-MAD, annealed them. VASP, in r²SCAN+rVV10 without spin, then relaxed each glass's atoms and volume at 0 K. The melts were cooled under a load, which was chosen to bring six trial glasses near their measured densities. So fast a quench leaves more disorder than a real glass has, and the composition may really crystallise or unmix.", "cell": "Number 1 of 6. One cell's values scatter about the glass's.", "atoms_in_the_cell": {"As": 30, "S": 26, "Se": 30, "Si": 11}, "structure": {"method": "A learned potential's quench, last relaxed in r²SCAN+rVV10 by our DFT code.", "cubic_cell_side_angstrom": 13.886, "positions_angstrom": {"As": [[3.74, 8.72, 6.13], [4.48, 6.9, 2.33], [5.18, 0.95, 12.04], [1.65, 12.39, 7.79], [4.01, 13.78, 5.25], [0.64, 9.05, 4.35], [1.81, 0.07, 11.42], [1.33, 4.24, 10.58], [10.28, 11.59, 1.29], [9.99, 11.27, 5.91], [6.87, 5.99, 9.7], [11.2, 2.61, 6.12], [8.54, 0.71, 10.75], [6.92, 10.17, 11.9], [7.86, 2.74, 9.45], [13.13, 2.91, 3.38], [12.6, 13.18, 4.55], [6.81, 2.74, 2.63], [1.82, 0.93, 13.76], [1.45, 2.21, 8.28], [3.84, 12.69, 12.24], [6.18, 4.4, 0.81], [12.56, 12.04, 9.99], [0.98, 4.29, 6.94], [13.68, 9.82, 9.35], [1.25, 9.38, 0.48], [12.1, 13.26, 0.72], [0.33, 12.05, 11.94], [10.55, 2.71, 13.05], [4.39, 6.15, 9.36]], "S": [[1.19, 4.09, 2.92], [8.14, 10.45, 4.86], [6.55, 3.99, 10.81], [3.09, 3.8, 5.99], [6.27, 3.88, 4.53], [3.03, 3.08, 9.64], [9.05, 3.2, 6.38], [11.16, 6.59, 0.77], [10.97, 9.3, 6.57], [12.81, 9.71, 0.57], [12.82, 7.08, 11.41], [0.37, 1.8, 5.05], [13.75, 2.68, 9.84], [6.83, 0.9, 13.69], [4.83, 9.67, 11.17], [0.82, 10.32, 7.44], [0.89, 7.12, 0.6], [5.64, 7.93, 5.09], [11.34, 11.32, 4.07], [10.77, 6.49, 8.35], [9.9, 5.66, 11.63], [7.71, 8.55, 7.91], [13.54, 13.26, 2.48], [6.14, 11.93, 7.48], [7.68, 0.06, 5.48], [1.82, 9.92, 2.64]], "Se": [[6.13, 11.21, 0.09], [1.18, 5.86, 8.7], [5.08, 12.03, 3.93], [3.57, 1.36, 3.35], [13.32, 13.39, 8.21], [8.89, 6.61, 5.04], [3.69, 2.39, 13.23], [2.09, 7.23, 5.17], [10.83, 0.93, 4.36], [6.8, 6.4, 1.99], [3.63, 6.35, 11.71], [11.88, 4.48, 4.76], [9.27, 13.66, 8.62], [8.53, 12.94, 2.25], [12.75, 3.78, 12.98], [3.06, 12.89, 0.61], [6.4, 5.22, 7.4], [10.12, 9.21, 10.26], [3.86, 4.81, 1.34], [1.9, 12.61, 5.4], [9.51, 12.12, 12.87], [10.84, 1.43, 11.05], [10.81, 1.35, 1.09], [4.12, 8.65, 0.6], [1.61, 10.31, 10.86], [5.98, 1.51, 8.46], [4.16, 8.42, 8.46], [7.23, 7.86, 12.57], [9.08, 3.69, 2.69], [12.77, 7.55, 3.58]], "Si": [[6.79, 12.01, 5.42], [12.87, 7.74, 1.33], [7.69, 12.86, 0.15], [11.73, 5.8, 12.74], [4.94, 7.99, 12.47], [7.25, 13.77, 7.56], [10.94, 7.07, 10.4], [8.34, 4.38, 4.71], [7.13, 7.13, 6.38], [9.83, 8.4, 8.12], [2.14, 2.85, 4.36]]}}, "density": {"method": "The volume that VASP's r²SCAN+rVV10 gave after the learned potential's quench.", "known_error": "It was about 4% under the measured density in 32 chalcogenide glasses and films.", "g_per_cm3": 3.57}, "thermal_conductivity": {"method": "Calculated by the harmonic theory of Allen and Feldman, in r²SCAN+rVV10 without spin, by our plane-wave PAW DFT code. That relaxed the cell's atoms again at its volume, to 0.003 eV/Å, and found its force constants by perturbation theory, at 300 eV and Γ. They were interpolated to 4×4×4 wavevectors, with the long-ranged forces of the Born charges. A mode's diffusivity sums its couplings to the others by the heat flux, and we gave that sum's delta function a Gaussian's standard deviation of 0.58 meV, which is four spacings of the lower half of the modes. The modes have Bose–Einstein statistics, and the structure is frozen at every temperature. Anharmonicity, the long free paths of sound waves, any electrons' heat and a film's interfaces are left out.", "known_error": "It usually reads low, and it failed its check on changes. For about 35 chalcogenide glasses and films at room temperature, it gave a median of about 0.75 of the measured value, and 0.6 to 1.15 for eight in ten. Most bulk selenides read about 0.7, as did Ge₂Sb₂Te₅, the best-measured film, while one laboratory's films and two Te-rich glasses mostly read high. It followed the changes among bulk Ge–Ga–Se glasses, but among like tellurides it did worse than assuming none. Other temperatures are unchecked, and many such glasses soften or crystallise below 600 K.", "cautions": ["Some of these results are doubtful; see the notes after them."], "at_300_k_w_per_m_k": 0.144, "along_x_y_and_z_at_300_k_w_per_m_k": [0.14, 0.129, 0.163], "by_temperature_w_per_m_k": {"100 K": 0.127, "150 K": 0.136, "200 K": 0.14, "250 K": 0.142, "300 K": 0.144, "400 K": 0.145, "500 K": 0.146, "600 K": 0.147}, "notes_on_the_results": {"cautions": ["In this cell, some interpolated modes away from Γ are imaginary, and are left out."]}}, "dielectric_response": {"method": "Perturbation theory in r²SCAN+rVV10 by our DFT code, on one shifted k-point, with the ions' part from the harmonic modes at Γ. One soft mode can dominate that part in a cell.", "known_error": "These weren't checked against measurements, and defect levels in a quenched cell's gap can inflate them. In 99 chalcogenide cells the electronic constant was a median 6% above that of a method in VASP, and the static one 9%.", "electronic_dielectric_constant": 6.22, "static_dielectric_constant": 8.49, "mean_born_charges_e": {"As": 1.34, "S": -1.37, "Se": -1.07, "Si": 2.52}}, "run_times": ["r²SCAN+rVV10 relaxation, perturbation theory with a field and Allen–Feldman sums in our DFT code (97 atoms): 643 s on 16 vCPUs (AMD EPYC)."]}